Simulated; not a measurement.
{"film": "amorphous Ga–Zn oxide (Ga:Zn = 5:1)", "defect": "one added H", "method": "Plane-wave PAW DFT in VASP 6.6.1, with the potentials In_d, Ga_d_GW, Zn, O and H, at 450 eV, in a periodic amorphous cell of about 72 metal atoms, made self-consistent at the one k-point (¼, ¼, ¼). Each run begins with a rough one in PBEsol, which in a charged cell gives a BRMIX warning, as it starts from neutral atoms. Every run is a single point at a structure that r²SCAN relaxed in our DFT code, in a cell that a learned potential had quenched. A defect's structure is a minimum from a search about one site. It needn't be the lowest there, nor its charge the stable one. The cell has one defect for about 100 O, and a uniform background cancels any charge. Its O are matched to the perfect film's by the least movement, which also names any vacant site, and a distance from the defect is from the nearest of that site and its H. r²SCAN and LAK are meta-GGAs, and HSE06 is a screened hybrid. A shift is a core electron's binding energy, as XPS sees it, less its element's mean in the perfect cell. An initial-state shift has no hole, and is that of the depth of r²SCAN's 1s level, for the metals too. A shift with the hole comes from the cost in total energy of taking an electron from one atom's O 1s, In 3d, Ga 2p or Zn 2p shell and out of the cell, while the valence electrons relax, without spin, and the atoms and the other core electrons are held. That cost less the 1s level's depth is set against its mean over eight O, or two atoms of that metal, drawn at random from the perfect cell, and the difference is added to the initial-state shift. A defect's cell is aligned with the perfect one on the levels of the half of the atoms that lie furthest from the defect. The atoms described are any hydroxyl's O, the nearest metal to any H on metal and, where electrons are trapped, the nearby metal or pair of metals whose spheres gain most s electrons in r²SCAN. Beside an H, those must also match the metals that hold the electrons in our DFT code. If that leaves no O or no metal, the most changed one is added, which is that within 4 Å whose 1s level the defect moves most, up or down. In, Ga and Zn count as bonded to O within 2.65, 2.35 and 2.5 Å, and to H within 2.45, 2.2 and 2.25, and H to O within 1.3.", "film's_making": "The film is modelled by 8 cubic, periodic and stoichiometric cells of 174 atoms, with no surface and no hydrogen of their own. A learned potential cooled each from a melt, at 10 K/ps from 1,900 to 700 K, at no pressure. r²SCAN relaxed the cells to zero pressure, though a cube keeps a shear stress of about 1 GPa, and aged them: it put a vacancy (neutral, and +2) or a proton at each O, or a hydride beside each metal atom, relaxed, undid that and relaxed again, and kept any form that was over 0.04 eV lower with no O–O or metal–metal bond. A wider search can still find lower ones. A sputtered or ALD film isn't made so, and its structure may differ.", "known_errors": "An initial-state shift can have the wrong sign beside a defect: in our first 450 or so defects, r²SCAN's hole added 0.4 to 1.0 eV at a hydroxyl, and took 0.3 to 1.0 eV from a metal with trapped electrons, 0.2 ± 0.1 from a hydride's metal and 0.1 ± 0.2 from an O beside a vacancy. Beside a charged defect that was alone, with no free carriers, the shifts would be roughly 0.2 eV higher for each positive charge and lower for each negative one, which can be 100% of them, and that isn't added. The few drawn atoms leave the zero of the shifts with a hole unsure by about 0.04 eV, or 8% of a shift of 0.5 eV. In five defects' cells, a cutoff of 600 eV or four k-points moved r²SCAN's shifts by at most 0.01 eV, or 2% of their mean size. Between gases, such shifts were within about 5% of those of PySCF with all electrons, though each metal had only two or three gases. No larger cell was tried, and no second code has repeated a film.", "lab_check": "Against hydroxyls' measured O 1s shifts in eight crystalline hydroxides and oxyhydroxides, r²SCAN's were 14% (0.16 eV) off on average, mostly too small, which passes our bar of 25%. LAK's and HSE06's were 12% off. In amorphous InGaZnO₄, ZnGa₂O₄ and ZnAl₂O₄, seven separations of O 1s from a metal's line, less the same in that metal's own oxide, were 92% (0.23 eV) off in r²SCAN, which misses that bar, though the sources themselves scatter by 0.1 to 0.3 eV. The shifts of metal–metal bonds in GaSe and InSe had the right sign and were 33% too small, but are too few for a test. No shift at a vacancy or a hydride was checked.", "series": "XPS shifts: added H atoms in amorphous Ga–Zn oxide (Ga:Zn = 5:1)", "cell": {"name": "cell 8, site 132", "atoms_with_no_defect": "Ga60 Zn12 O102", "side_Å": 12.8, "film's_density_g/cm³": 5.2}, "charge": "−1", "hydrogen_is": "a hydroxyl", "atoms_within_4_Å_of_the_defect_or_described_below,_by_their_numbers_in_this_cell,_xyz_in_Å": "H 174: 0.00 0.00 0.00; O 119: 0.25 -0.99 -0.02; O 156: -0.30 1.42 0.32; Zn 70: -0.20 -1.53 1.96; Ga 56: 1.97 -1.38 -0.84; Ga 6: 0.35 1.47 2.06; Ga 11: -1.99 1.56 -0.42; O 142: 1.11 -0.17 2.46; Ga 50: -0.71 -2.60 -0.76; Zn 66: 1.49 1.75 -1.78; O 167: -0.56 -1.69 -2.45; O 98: -0.09 1.48 -2.69; O 83: 1.97 -0.34 -2.55; O 160: 2.77 1.75 -0.42; O 132: -2.61 -2.17 -0.53; O 130: -2.95 0.63 -1.67; O 131: 1.23 -3.12 -0.81; O 87: -1.95 -0.93 2.74; Ga 31: 0.20 -0.24 -3.50; O 165: -0.98 -3.22 1.07; O 139: -3.07 1.56 1.09; Ga 21: -2.53 0.78 2.64; O 72: -1.09 1.93 3.15; O 158: 1.75 2.58 2.33; Ga 40: 3.90 -0.38 0.21", "about_this_form": ["Its H is bonded as at charge +1, and metals nearby trap the two further electrons. Except in Ga-rich films with no In, such forms nearly always lie over their site's form at +1 in HSE06, even with the Fermi level at the conduction edge."], "atoms": [{"line": "O 1s of atom 119", "is": "a hydroxyl's O", "neighbours_(and_how_many_O_each_metal_has)": "Ga at 1.94 Å (3 O), Ga at 2.03 Å (6 O), Zn at 2.10 Å (5 O); H at 1.019 Å", "from_the_defect_Å": 1.02, "in_the_perfect_film": "Ga at 1.82 Å (5 O), Ga at 1.84 Å (5 O), Zn at 2.07 Å (4 O)", "moved_from_there_Å": 1.97, "initial-state_shift_in_r²SCAN_eV": 0.2, "of_which_the_change_from_the_perfect_film_eV": 0.63, "shift_with_the_hole_eV": {"r²SCAN": 0.49, "LAK": 0.57, "HSE06": 0.48}}, {"line": "Ga 2p of atom 56", "is": "a metal with a share of the trapped electrons", "neighbours": "O at 1.89, 1.94 and 2.00 Å; nearest metal Ga at 2.41 Å", "from_the_defect_Å": 2.54, "in_the_perfect_film": "O at 1.84, 1.89, 1.95, 2.00 and 2.09 Å; nearest metal Ga at 2.97 Å", "moved_from_there_Å": 0.99, "s_electrons_gained_in_r²SCAN": 0.15, "initial-state_shift_in_r²SCAN_eV": 0.31, "of_which_the_change_from_the_perfect_film_eV": 0.23, "shift_with_the_hole_eV": {"r²SCAN": -0.06, "LAK": -0.01, "HSE06": -0.06}}, {"line": "Ga 2p of atom 40", "is": "a metal with a share of the trapped electrons", "neighbours": "O at 1.90, 1.93 and 1.95 Å; nearest metal Ga at 2.41 Å", "from_the_defect_Å": 3.92, "in_the_perfect_film": "O at 1.82, 1.88, 1.88, 1.99 and 2.25 Å; nearest metal Ga at 2.92 Å", "moved_from_there_Å": 0.27, "s_electrons_gained_in_r²SCAN": 0.1, "initial-state_shift_in_r²SCAN_eV": 0.07, "of_which_the_change_from_the_perfect_film_eV": 0.18, "shift_with_the_hole_eV": {"r²SCAN": -0.32, "LAK": -0.27, "HSE06": -0.34}}], "other_atoms_within_4_Å": {"columns": "the atom (and its neighbours), its distance from the defect in Å, its initial-state shift in r²SCAN, and the change in that from the perfect film, in eV", "rows": ["O 156 (Ga2, was Ga2Zn) 1.48 -0.14 -0.39", "Zn 70 (5 O, was 4 O) 2.50 -0.15 -0.56", "Ga 6 (4 O) 2.55 -0.04 -0.12", "Ga 11 (4 O) 2.56 -0.24 0.08", "O 142 (Ga2Zn) 2.70 -0.21 -0.26", "Ga 50 (6 O, was 5 O) 2.80 -0.39 -0.43", "Zn 66 (4 O) 2.91 0.57 0.70", "O 167 (Ga3) 3.03 -0.76 -0.69", "O 98 (Ga2Zn) 3.07 -0.17 0.20", "O 83 (Ga3Zn, was Ga3) 3.24 0.30 0.43", "O 160 (GaZn2, was Ga2Zn2) 3.31 0.03 0.13", "O 132 (Ga3) 3.44 -0.30 -0.26", "O 130 (Ga2Zn) 3.44 -0.46 0.05", "O 131 (Ga3) 3.45 -0.23 0.05", "O 87 (Ga2Zn) 3.49 -0.32 -0.05", "Ga 31 (5 O) 3.51 -0.27 -0.13", "O 165 (Ga2Zn2) 3.53 -0.34 -0.54", "O 139 (Ga2Zn) 3.61 -0.07 -0.03", "Ga 21 (4 O) 3.74 -0.01 0.00", "O 72 (Ga3) 3.85 0.41 -0.04", "O 158 (Ga2Zn) 3.89 -0.06 -0.09"]}, "initial-state_shifts_in_r²SCAN_of_the_cell's_101_O_other_than_a_hydroxyl's": {"mean_change_from_the_perfect_film_of_the_14_within_4_Å_eV": -0.11, "greatest_eV": {"here": 0.73, "at_the_same_sites_in_the_perfect_film": 0.9}, "number_over_+0.8_eV": {"here": 0, "at_the_same_sites_in_the_perfect_film": 2}}, "rough_addition_to_the_shifts_beside_the_defect_if_it_were_alone,_with_no_background_or_free_carriers,_as_a_point_charge_in_the_film's_calculated_static_permittivity_eV": -0.24, "mean_seconds_for_one_hole_on_16_vCPUs,_with_the_last_two_starting_from_r²SCAN's_orbitals": {"the start in PBEsol": 233, "r²SCAN": 301, "LAK": 288, "HSE06": 2691}, "run_times": ["r²SCAN ground state, with core levels and field gradients, in VASP, 2 runs (174 to 175 atoms): 609 to 838 s each on 16 vCPUs (Intel Xeon).", "single points with a core hole in r²SCAN, then LAK, then HSE06, in VASP, 3 runs (175 atoms): 2,767 to 4,692 s each on 16 vCPUs (AMD EPYC, Intel Xeon).", "LAK ground state, with core levels and field gradients, in VASP (175 atoms): 1,135 s on 16 vCPUs (AMD EPYC).", "HSE06 ground state, with core levels and field gradients, in VASP (175 atoms): 3,373 s on 16 vCPUs (AMD EPYC)."]}